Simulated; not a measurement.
{"formula": "Sc2Te3", "space_group": "R-3", "property": "infrared spectrum", "method": {"name": "r²SCAN+rVV10, from the harmonic vibrations at Γ and the Born charges, with the response to a field in r²SCAN", "program": "dft", "known_error": "In our tests of r²SCAN on 200 measured infrared and Raman lines of 41 crystals, half of the frequencies were within 1.6% and nine in ten within 7%, soft ones worst, but no intensity was compared with a measurement."}, "notes": ["By symmetry, the optical modes are 4Ag + 4Eg, seen in Raman spectra alone; and 5Au + 5Eu, seen in infrared spectra alone.", "Only a few kinds of bond are examined in naming a mode's motion, so it may also stretch others.", "The lines are at their harmonic, transverse frequencies. Stability away from Γ wasn't calculated. Intensities are areas, averaged over directions and for a mole of the formula as it's written. A relative one has the largest as 100, and is null where symmetry forbids the line. Brackets give the direction of the field that is absorbed. Only the main shares of the kinetic energy are given.", "The remaining notes are on the crystal's structure and ground state.", "The ground state's two gaps alone don't show whether spin–orbit coupling has inverted the bands.", "Without spin–orbit coupling, a narrow gap in r²SCAN+rVV10 of a compound of Sb, Te, Hg or Tl can be too wide as well as too narrow.", "With spin–orbit coupling a gap in r²SCAN+rVV10 is usually too narrow, unless the bands are inverted, so it needn't be nearer the real one than the gap without."], "caution": "Some of these results are doubtful; see the notes after them.", "values": {"infrared_active_lines": 10, "strongest_line_cm-1": 187, "its_intensity_km_per_mol": 1105, "total_intensity_km_per_mol": 2993, "highest_polar_longitudinal_frequency_cm-1": 281, "lines": [{"frequency_cm-1": 76, "symmetry": "Au (∥ c)", "relative_intensity": 0, "raman_active": false, "kinetic_energy": "Te 85%, Sc 15%"}, {"frequency_cm-1": 81, "symmetry": "Eu (⊥ c)", "relative_intensity": 2, "raman_active": false, "kinetic_energy": "Te 78%, Sc 22%"}, {"frequency_cm-1": 82, "symmetry": "Eg", "relative_intensity": null, "raman_active": true, "kinetic_energy": "Te 92%"}, {"frequency_cm-1": 86, "symmetry": "Ag", "relative_intensity": null, "raman_active": true, "kinetic_energy": "Te 90%"}, {"frequency_cm-1": 94, "symmetry": "Eu (⊥ c)", "relative_intensity": 0, "raman_active": false, "kinetic_energy": "Te 89%"}, {"frequency_cm-1": 98, "symmetry": "Eg", "relative_intensity": null, "raman_active": true, "kinetic_energy": "Te 97%"}, {"frequency_cm-1": 115, "symmetry": "Ag", "relative_intensity": null, "raman_active": true, "kinetic_energy": "Te 100%"}, {"frequency_cm-1": 117, "symmetry": "Au (∥ c)", "relative_intensity": 5, "raman_active": false, "kinetic_energy": "Te 86%"}, {"frequency_cm-1": 121, "symmetry": "Eg", "relative_intensity": null, "raman_active": true, "kinetic_energy": "Te 98%"}, {"frequency_cm-1": 146, "symmetry": "Ag", "relative_intensity": null, "raman_active": true, "kinetic_energy": "Te 95%"}, {"frequency_cm-1": 170, "symmetry": "Eu (⊥ c)", "relative_intensity": 76, "raman_active": false, "kinetic_energy": "Sc 85%", "motion": "stretches Sc–Te"}, {"frequency_cm-1": 174, "symmetry": "Au (∥ c)", "relative_intensity": 44, "raman_active": false, "kinetic_energy": "Sc 78%, Te 22%", "motion": "stretches Sc–Te"}, {"frequency_cm-1": 187, "symmetry": "Eu (⊥ c)", "relative_intensity": 100, "raman_active": false, "kinetic_energy": "Sc 70%, Te 30%", "motion": "stretches Sc–Te"}, {"frequency_cm-1": 192, "symmetry": "Au (∥ c)", "relative_intensity": 39, "raman_active": false, "kinetic_energy": "Sc 78%, Te 22%", "motion": "stretches Sc–Te"}, {"frequency_cm-1": 196, "symmetry": "Ag", "relative_intensity": null, "raman_active": true, "kinetic_energy": "Sc 85%, Te 15%", "motion": "stretches Sc–Te"}, {"frequency_cm-1": 209, "symmetry": "Eg", "relative_intensity": null, "raman_active": true, "kinetic_energy": "Sc 88%", "motion": "stretches Sc–Te"}, {"frequency_cm-1": 219, "symmetry": "Eu (⊥ c)", "relative_intensity": 5, "raman_active": false, "kinetic_energy": "Sc 94%", "motion": "stretches Sc–Te"}, {"frequency_cm-1": 281, "symmetry": "Au (∥ c)", "relative_intensity": 0, "raman_active": false, "kinetic_energy": "Sc 95%", "motion": "stretches Sc–Te"}]}, "structure": {"cell": {"a": 7.14, "c": 20.356}, "sites": [["Sc", "3a", 0, 0, 0], ["Sc", "3b", 0, 0, 0.5], ["Sc", "6c", 0, 0, 0.1719], ["Te", "18f", -0.0012, 0.3382, 0.2501]], "relaxed_in": "r²SCAN+rVV10", "starting_structure": "a calculated one from the Open Quantum Materials Database"}, "ground_state": {"method": "r²SCAN+rVV10", "program": "dft", "energy_above_hull_meV_per_atom": 0, "magnetic_order": "none"}, "notes_on_the_results": {"notes": ["The Born charges, as means over directions and each element's atoms, are 4.09 for Sc and −2.73 for Te. A line's dipole needn't follow from the mean Born charges, since their principal values run from 2.48 to 7.41 for Sc and from −4.04 to −1.63 for Te.", "Spin–orbit coupling more than halves the gap in r²SCAN+rVV10, so these values, which leave it out, may be far off."]}, "run_times": {"this_property": ["r²SCAN+rVV10 finite-difference Γ-point phonons with their ground state (10 atoms, 162 k-points): 1.7 min on 16 vCPUs (AMD EPYC).", "r²SCAN DFPT permittivity and Born charges with their ground state (10 atoms, 162 k-points, further k-points of its own for the field's response): 70 s on 16 vCPUs (AMD EPYC).", "Together these used 46 vCPU-minutes."]}}